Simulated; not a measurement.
{"formula": "NbV6Sn6", "space_group": "P6/mmm", "property": "magnetic ground state among collinear orders", "method": {"name": "r²SCAN", "program": "dft", "known_error": "On metals of V to Ni other than oxides and halides in our tests, it told rightly whether a magnet has a net moment or is an antiferromagnet in 82 of 96, made strong magnets' net moments 14% too large on average, and gave moments to 13 of 22 that have no magnetic order. Its competing phases and elements may have used any of our builds. Put on one zero, their energies agreed within 0.13 meV per atom in nine of ten, but about one magnetic run in fifty ended in another state."}, "notes": ["The moments are spins alone, and a site's is that within a sphere whose radius is about 0.4 of its atom's shortest bond.", "The values with spin–orbit coupling rest on a further run, with no atom moved and the spins started along c. All the others leave it out.", "The polarisation is averaged over about 0.1 eV.", "Moments that are too large can reverse the polarisation's sign, as they do in iron.", "r²SCAN puts grey tin, the reference for Sn, about 0.1 eV per atom too far below white tin, the metal (against the real difference in Mehl et al., arXiv:2010.07168). So a metal's formation energy can be about 0.1 eV too high for each Sn atom, as our fit to measured intermetallics also finds, with a wide scatter. That changes its energy above the hull only where elemental Sn is a competing phase.", "In our tests r²SCAN made most magnetic metals' net moments too large, a few by over half. A weak moment can be several times too large, and even a large one may not be real."], "caution": "Some of these results are doubtful; see the notes after them.", "values": {"magnetic_order": "ferrimagnetic", "kind_of_order_is_decided_in_this_method": true, "net_moment_μB_per_formula_unit": 1.09, "magnetisation_T": 0.054, "site_moments_μB": {"V": [0.87, -1.18]}, "spin_polarisation_at_fermi_level_percent": 25, "with_spin_orbit": {"sizes_of_spin_moments_μB": {"V": {"from": 0.87, "to": 1.19}}, "net_spin_moment_μB_per_formula_unit": 1.08}, "without_it_on_the_same_k_points": {"sizes_of_spin_moments_μB": {"V": {"from": 0.87, "to": 1.19}}, "net_spin_moment_μB_per_formula_unit": 1.08}, "list_of_orders": [{"order": "the ground state's order (spins opposed in 2/3 of the V–V pairs at 2.69 Å and 53% at 4.67 Å)", "energy_meV_per_magnetic_atom": -26}, {"order": "spins opposed in 2/3 of the V–V pairs at 2.69 Å and 27% at 4.67 Å (0.5 to 0.9 μB on V)", "energy_meV_per_magnetic_atom": -22}, {"order": "spins opposed in all of the V–V pairs at 2.69 Å and 2/3 at 4.67 Å (0.9 μB on only 2/3 of the V)", "energy_meV_per_magnetic_atom": -15.1}, {"order": "parallel spins (0.2 μB on V)", "energy_meV_per_magnetic_atom": 0}]}, "structure": {"cell": {"a": 5.416, "c": 9.266}, "sites": [["Nb", "1a", 0, 0, 0], ["V", "6i", 0.5, 0, 0.2479], ["Sn", "2c", "1/3", "2/3", 0], ["Sn", "2d", "1/3", "2/3", 0.5], ["Sn", "2e", 0, 0, 0.3077]], "relaxed_in": "r²SCAN", "starting_structure": "a guess, made by putting other elements into another crystal's structure, and relaxing or resizing it with learned potentials"}, "ground_state": {"method": "r²SCAN", "program": "dft", "energy_above_hull_meV_per_atom": 14}, "notes_on_the_results": {"notes": ["By their coarse meshes of k-points, the list's energies can be several meV off.", "Spins are opposed in 2/3 of the V–V pairs at 2.71 Å.", "This is the lowest state found from 15 collinear starts. The list's distances and energies, per V, are from rougher runs with fewer k-points, on the structure relaxed from parallel spins. With the two compared states relaxed and with the full k-points, this state lies 30 meV per V below parallel spins.", "In its magnetic order, a distortion strains the crystal by up to 0.3%, which is averaged out in the structure that is given."]}}